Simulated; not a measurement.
{"formula": "Cs2Sb", "space_group": "Pnma", "property": "relaxed structure and ground state", "method": {"name": "LAK", "program": "VASP 6.6.1", "in_general": "The crystal is relaxed with density functional theory in VASP, a plane-wave PAW code, using LAK, a meta-GGA functional, with spin. DFT starts from a learned potential's guess (PET-MAD or PET-OMat) where that lies near the starting structure, and from the starting structure too where the guess goes far. A few collinear magnetic orders are tried wherever a moment survives, and the relaxation keeps the starting symmetry unless such an order lowers it. All this is at 0 K, for perfectly ordered crystals, without zero-point energy, spin–orbit coupling, a Hubbard U or long-range dispersion forces. VASP gives the energies, forces and stresses, and our own optimiser moves the atoms and the cell, with the stress corrected for the finite cutoff."}, "values": {"volume_Å3_per_atom": 51.35, "density_g_per_cm3": 4.18, "formation_energy_eV_per_atom": -0.549, "band_gap_eV": 0.47, "least_direct_gap_eV": 0.51, "magnetic_order": "none"}, "structure": {"cell": {"a": 16.602, "b": 6.53, "c": 11.368}, "sites": [["Cs", "4c", 0.014, 0.25, 0.1632], ["Cs", "4c", 0.2117, 0.25, 0.8987], ["Cs", "4c", 0.2595, 0.25, 0.2324], ["Cs", "4c", 0.4427, 0.25, 0.9076], ["Sb", "4c", 0.1653, 0.25, 0.5558], ["Sb", "4c", 0.3433, 0.25, 0.5827]], "relaxed_in": "LAK", "starting_structure": "a measured one from the Crystallography Open Database", "before_relaxation": {"space_group": "Pnma", "cell": {"a": 15.985, "b": 6.319, "c": 10.995}, "sites": [["Cs", "4c", 0.0065, 0.25, 0.1743], ["Cs", "4c", 0.2044, 0.25, 0.9059], ["Cs", "4c", 0.2561, 0.25, 0.2398], ["Cs", "4c", 0.4393, 0.25, 0.9136], ["Sb", "4c", 0.1618, 0.25, 0.5629], ["Sb", "4c", 0.3436, 0.25, 0.5916]]}}, "measured": ["Measured at an unlisted temperature: a = 15.985 Å, b = 6.319 Å and c = 10.995 Å (Hirschle and Röhr, Zeitschrift für anorganische und allgemeine Chemie 626, 1992, 2000; COD 1526333). The relaxed volume is 11.0% larger. In the measured cell, the relaxed fractional coordinates put every atom within 0.18 Å of its measured place."], "notes_on_the_results": {"notes": ["Relaxed Cs₂Sb: space group Pnma, 24 atoms in the primitive cell, 51.35 Å³ per atom, 4.18 g/cm³", "Neighbours: Cs1 has 3 Sb (1 at 3.98 and 2 at 4.14 Å) and 10 Cs at 4.15 to 5.02 Å. Cs2 has 7 Cs (4 at 3.80 to 3.88, 1 at 4.45 and 2 at 5.02 Å) and 6 Sb at 3.97 to 4.25 Å. Cs3 has 6 Cs at 3.80 to 4.78 Å and 6 Sb at 3.99 to 4.22 Å. Cs4 has 4 Sb (1 at 3.72, 1 at 4.04 and 2 at 4.09 Å) and 9 Cs (1 at 3.84 and 8 at 4.32 to 5.09 Å). Sb1 has 1 Sb at 2.97 Å and 9 Cs at 3.72 to 4.25 Å. Sb2 has 1 Sb at 2.97 Å and 10 Cs at 3.98 to 4.22 Å.", "DFT ends in this structure from the starting structure.", "Formation energy: −0.549 eV per atom, from bcc Cs (space group Im-3m) and rhombohedral Sb (space group R-3m).", "Magnetism: no moments survive from a start with parallel spins.", "Band gap (LAK): 0.47 eV, indirect, from a point near k = (0.33, 0.25, 0) to Γ. At their nearest, the two edges' k-points lie 0.27 Å⁻¹ apart. The least direct gap is 0.51 eV, at Γ. Here k is in the reciprocal axes of the conventional cell."]}, "run_times": {"this_calculation": ["VASP, LAK single point, 2 runs (24 atoms, 6 k-points, spin-polarised, light settings): 26 to 30 min each on 4 vCPUs (AMD EPYC).", "The learned potential PET-OMat, finite-difference Hessian to precondition DFT's relaxation, 5 runs (24 atoms): 11 to 13 s each on 4 vCPUs (AMD EPYC), summing to 58 s.", "VASP, LAK relaxation, 5 runs (24 atoms): from 29 min (6 k-points, 7 steps) to 52 min (8 k-points, 10 steps) on 16 vCPUs, summing to 3.3 h.", "VASP, LAK single point with band energies (24 atoms, 24 k-points, bands at 57 k-points): 88 min on 16 vCPUs (Intel Xeon).", "Together these used 79 vCPU-hours."]}}